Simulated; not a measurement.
{"formula": "Zr2AsN", "space_group": "P6_3/mmc", "property": "plasma frequency and Fermi velocity", "method": {"name": "r²SCAN", "program": "The DFT code and BoltzTraP2 26.3.1", "known_error": "In our tests on 28 metals, its plasma frequencies missed the measured ones by 13% in the median and were mostly too high, most of all in the magnets Fe and FeSn, at 1.7 and 2.6 times the measured."}, "notes": ["BoltzTraP2 interpolated the bands from 375 irreducible k-points. The sums over the Fermi surface are at 300 K, without spin–orbit coupling. The plasma frequency is Drude's, unscreened. All electrons are taken to have one mean free path λ, which isn't calculated. Correlations that make electrons heavier are left out."], "structure": {"cell": {"a": 3.454, "c": 12.274}, "sites": [["Zr", "4f", "1/3", "2/3", 0.5976], ["As", "2c", "1/3", "2/3", 0.25], ["N", "2a", 0, 0, 0]], "relaxed_in": "r²SCAN", "starting_structure": "a calculated one from the Open Quantum Materials Database"}, "values": {"plasma_frequency_eV": 3.07, "rms_fermi_velocity_1e5_m_per_s": 5.81, "resistivity_times_mean_free_path_1e-16_ohm_m2": 31.9, "lowest_plasma_frequency_eV": 2.71, "highest_plasma_frequency_eV": 3.24, "resistivity_times_mean_free_path_along_best_axis_1e-16_ohm_m2": 28.3, "resistivity_times_mean_free_path_along_worst_axis_1e-16_ohm_m2": 42.7}, "ground_state": {"method": "r²SCAN", "program": "dft", "energy_above_hull_meV_per_atom": 106, "magnetic_order": "none"}, "notes_on_the_results": {"notes": ["The plasma frequency is 3.24 eV in the ab plane and 2.71 along c, with a root mean square of 3.07. On their own k-mesh, these sums have 0.17 states per eV and atom at the Fermi level.", "The resistivity times λ is 28.3 × 10⁻¹⁶ Ω m² in the ab plane and 42.7 along c, with a harmonic mean of 31.9."]}, "run_times": {"this_property": ["r²SCAN single point with band energies, 2 runs (8 atoms, 576 k-points): 18 s (bands at 72 k-points) and 20 s (bands at 160 k-points) on 4 vCPUs (Intel Xeon).", "r²SCAN single point with band energies, 3 runs (8 atoms, 576 k-points): from 10 s (bands at 320 k-points) to 11 s (bands at 375 k-points) on 16 vCPUs (Intel Xeon), summing to 32 s.", "BoltzTraP2, band interpolation and Boltzmann transport, 3 runs (8 atoms, 10 bands): from 8 s (160 irreducible k-points) to 11 s (375 irreducible k-points) on 4 vCPUs (AMD EPYC), summing to 28 s.", "Together these used 13 vCPU-minutes."]}}